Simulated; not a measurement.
{"formula": "ScMgNiZn", "space_group": "F-43m", "property": "orbital make-up of the electronic states", "method": {"name": "r²SCAN, with Löwdin's projections of the states", "program": "our DFT code", "known_error": "In our tests on 61 crystals, our DFT code and VASP agreed within 0.05 eV on a centre and 1 point on a share nine times in ten, but another choice of orbitals often changes a share by 10 to 60% of itself, and typically moves a centre by 0.1 eV, or by 0.3 for an early metal's d and 0.7 for a metal's p."}, "notes": ["Our DFT code projects the states on free atoms' orbitals, made orthogonal by Löwdin's method, and our own script averages over energy, so counts and shares are approximate.", "A shell's centre is the mean energy of the middle 80% of its filled states, over all its element's atoms, and its marks are the means around their 10% and 90% points. Its count includes its share of the bonds, so a formally empty shell has one too.", "In our tests against measurement (in arXiv:1505.05245 and arXiv:2007.11150), r²SCAN put the d states of Zn and Cd 1.6 to 3.2 eV too high.", "Energies are from the Fermi level, and states are counted down to −12 eV, or −17 for Sc 3d and Zn 3d. A shell may have gaps between its marks, so its centre is a mean and needn't be a level. Weight in a distant band can pull a mark far out, and the centre too.", "Densities of states are of both spins, and are converged to about 5%, except beside narrow peaks and in dips. Those at the Fermi level are averaged over about 0.1 eV, so beside a steep edge they take in its tail.", "The rest of the states lies in shells that aren't named, such as most elements' outer s, or in no orbital, as between the atoms. Most metals' empty p shells aren't projected on, so their neighbours' counts and shares take in part of that weight.", "The d shell of Sc is wide enough to take in part of the neighbours' states, so its weight in the filled states and at the Fermi level can be too high."], "values": {"filled_shells": {"Sc 3d": {"electrons_per_atom": 2.3, "centre_eV": -1.75, "lower_mark_eV": -4.3, "upper_mark_eV": -0.2}, "Ni 3d": {"electrons_per_atom": 9.0, "centre_eV": -1.64, "lower_mark_eV": -2.3, "upper_mark_eV": -1.0}, "Zn 3d": {"electrons_per_atom": 9.9, "centre_eV": -7.48, "lower_mark_eV": -7.6, "upper_mark_eV": -7.4}}, "states_at_the_fermi_level_per_eV_per_atom": 0.58, "mean_states_per_eV_per_atom_in_ranges_from_the_fermi_level": {"−1.5 to 0 eV": 0.76, "−0.3 to 0 eV": 0.6, "0 to 0.3 eV": 0.6, "0 to 1.5 eV": 0.43}, "shares_at_the_fermi_level_percent": {"Sc 3d": 43, "Ni 3d": 23, "Zn 3d": 1, "the rest": 34}, "states_at_the_fermi_level_per_eV_per_atom_of_its_element": {"Sc 3d": 0.99, "Ni 3d": 0.54, "Zn 3d": 0.013}}, "structure": {"cell": {"a": 6.352}, "sites": [["Sc", "4a", 0, 0, 0], ["Mg", "4b", 0.5, 0.5, 0.5], ["Ni", "4c", 0.25, 0.25, 0.25], ["Zn", "4d", 0.75, 0.75, 0.75]], "relaxed_in": "r²SCAN", "starting_structure": "a calculated one from the Open Quantum Materials Database"}, "ground_state": {"method": "r²SCAN", "program": "our DFT code", "energy_above_hull_meV_per_atom": 78, "magnetic_order": "none"}, "notes_on_the_results": {"notes": ["Within 1.5 eV of the Fermi level the density of states, per eV and atom and averaged over about 0.1 eV, is highest (3.24) at the lower end of that range. Within 1.5 eV of the Fermi level it is lowest (0.24) at +0.80 eV."]}, "run_times": {"this_property": ["Our DFT code, r²SCAN single point with density of states (4 atoms, 10×10×10 k-mesh, 18×18×18 k-mesh for the density of states): 24 s on 4 vCPUs (AMD EPYC)."]}}